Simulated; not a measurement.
{"layers_of": "OH", "formula": "HO", "series": "Only the coverage changes.", "face": "Ir(100)", "about": "Part of a network of reactions for the thermal atomic layer deposition of Ir on itself. The slab was cut from the crystal at rev-vdW-DF2's lattice (a = 3.859 Å), and is 7.7 Å thick, with its lowest 60% of atoms held. In rev-vdW-DF2 its surface energy is 22% above that of the lowest face that was tried, (111). In rev-vdW-DF2's tests of this slab with Cl, CO and an adatom, a finer k-mesh than the energies' moved an energy of adsorption by up to 0.009 eV (0.5%), a wider cell (where the site was the same) by 0.02 eV (0.9%), and more held layers by 0.06 eV (3.3%), where the percentages are of those energies' mean size. This face is as it was cut. A real clean Ir(100) takes on a denser, nearly hexagonal top layer, which many adsorbates undo, and which wasn't calculated.", "method": "Plane-wave PAW DFT in our DFT code. rev-vdW-DF2 made the structures and vibrations, from starts that learned potentials proposed, and r²SCAN+rVV10, optB88-vdW and RPBE are single points on those structures. optB88-vdW is close kin to rev-vdW-DF2, so their agreement shows little. RPBE has no dispersion, so it binds large fragments too weakly, to the slab and to each other. A star marks what is adsorbed. Energies are electronic, with no zero-point energy unless they say so. PET-MAD ran with D3 dispersion. The slab is Ir80, with its lowest 48 atoms held, in a cell of 1.19 nm² by 22.5 Å, with a dipole correction. Its k-mesh is 2×2 shifted for structures and 3×3 shifted for energies, which are extrapolated from a Gaussian smearing of 0.2 eV. Each energy had a search for lower electronic states. rev-vdW-DF2's also tested for a magnet, and the other methods have spin only where it found one. Each layer is the lowest that was found with every copy whole and touching the slab, and with no atom of the slab over about 1.8 Å from its site. It has to repeat with the cell, so an order that doesn't fit is missed. Copies may not come within bonding distance, of about 1.25 single bonds, except by metal, Si or B atoms, or as bare P. Nothing here tests a layer against breaking up, or against a compound of the film.", "known_errors": ["Against 9 binding energies of H, O and small molecules on Ru, Rh and Ir, derived from measurements, the mean absolute error was 0.33 eV (29% of the mean size) in rev-vdW-DF2, 0.49 (43%) in r²SCAN+rVV10, 0.33 (29%) in optB88-vdW and 0.29 (25%) in RPBE. In rev-vdW-DF2, all of them were too strong. RPBE's error is mostly that of NH₃ and two alkanes, which it binds too weakly or not at all. In rev-vdW-DF2, 7 differences between them of over 0.2 eV (0.61 on average) were 25% off, and 100% had the right sign. So rev-vdW-DF2 missed our pass mark (0.2 eV and 25%, with differences under 50% off and 85% right in sign). Trends between faces are barely tested. No measured case had a halogen, a precursor or a large ligand, or was on Mo or a compound.", "Against the 7 densest layers seen in vacuum on Ru and Rh, the mean absolute error was 0.10 of a layer (17% of the mean size) in rev-vdW-DF2, 0.14 (23%) in r²SCAN+rVV10, 0.10 (17%) in optB88-vdW and 0.08 (14%) in RPBE. Ours end where one more molecule binds by under 30 kT, partly at assumed temperatures, and Cl's and Br's were 56% and 31% too dense in rev-vdW-DF2, though slow sticking may limit the measured ones. Against 2 measured falls of binding with coverage on Ru, the mean absolute error was 0.18 eV (41% of the mean size) in rev-vdW-DF2, 0.15 (34%) in r²SCAN+rVV10, 0.18 (40%) in optB88-vdW and 0.07 (16%) in RPBE. So rev-vdW-DF2 met our pass mark (20% in the layers, and 0.2 eV and 50% in the falls). No measured case was of a large ligand, or on Mo or a compound.", "For 42 random fragments and faces, a search twice as long from another seed differed by 0.010 eV a copy on average over 216 counts (4% of their mean change with coverage), and 0.24 at worst, where no atom of the slab had moved by over 0.8 Å. Where one had, it was 0.037 eV a copy on average over 69 counts (11% of their mean change with coverage), and 0.23 at worst.", "In 54 random cases with no spin in the narrower cells, VASP's r²SCAN+rVV10 gave the changes in a copy's mean energy with coverage within 0.011 eV of this program's on average (2.4% of their mean size), and 0.05 eV at worst."], "search": "At each count the learned potential PET-MAD began 64 to 128 relaxations, of ordered and random arrangements and of changes to the lowest. Another learned potential also ranked the lowest, with short anneals. DFT relaxed up to 4 of each count, and a lower one may exist.", "reaction": "H2O(g) → OH* + 0.5 H2(g)", "how_to_read": "A further copy's energy is the mean for those added since the row before. Structures have z from the clean slab's highest atom. Distances between copies leave out H. Only the last listed copy vibrates, with everything else still, and it needn't be a typical one.", "clean_face_in_rev-vdW-DF2": {"sides_Å": [[10.91, 0.0], [0.0, 10.91]], "repeats_of_its_smallest_cell": 16, "work_function_eV": 5.81, "highest_atoms_Å": "Ir 1.36 1.36 -1.82; Ir 1.36 4.09 -1.82; Ir 1.36 6.82 -1.82; Ir 1.36 9.55 -1.82; Ir 4.09 1.36 -1.82; Ir 4.09 4.09 -1.82; Ir 4.09 6.82 -1.82; Ir 4.09 9.55 -1.82; Ir 6.82 1.36 -1.82; Ir 6.82 4.09 -1.82; Ir 6.82 6.82 -1.82; Ir 6.82 9.55 -1.82; Ir 9.55 1.36 -1.82; Ir 9.55 4.09 -1.82; Ir 9.55 6.82 -1.82; Ir 9.55 9.55 -1.82; Ir 0.00 0.00 0.00; Ir 0.00 2.73 0.00; Ir 0.00 5.46 0.00; Ir 0.00 8.19 0.00; Ir 2.73 0.00 0.00; Ir 2.73 2.73 0.00; Ir 2.73 5.46 0.00; Ir 2.73 8.19 0.00; Ir 5.46 0.00 0.00; Ir 5.46 2.73 0.00; Ir 5.46 5.46 0.00; Ir 5.46 8.19 0.00; Ir 8.19 0.00 0.00; Ir 8.19 2.73 0.00; Ir 8.18 5.46 0.00; Ir 8.19 8.19 0.00"}, "layers": [{"copies": 1, "per_nm²": 0.8, "each_further_copy_eV": {"rev-vdW-DF2": -0.36, "r²SCAN+rVV10": -0.5, "optB88-vdW": -0.39, "RPBE": 0.09, "range": "0.59 eV, 176% of their mean size (0.14 eV without RPBE)", "signs": "differ, but only by RPBE's"}, "in_rev-vdW-DF2": {"copies_by_their_bonds": {"O to 2 Ir": 1}, "bonds_to_the_slab_Å": {"O–Ir": "2.10"}, "mean_bader_charge_e": -0.4, "work_function_eV": 5.65, "largest_move_of_a_slab_atom_Å": 0.1, "the_last_copy's_wavenumbers_cm-1": "153 317 419 701 808 3563", "structure_Å": "O 1.36 8.21 1.61; H 1.36 7.33 2.05"}}, {"copies": 4, "per_nm²": 3.4, "each_further_copy_eV": {"rev-vdW-DF2": -0.52, "r²SCAN+rVV10": -0.68, "optB88-vdW": -0.55, "RPBE": -0.02, "range": "0.66 eV, 149% of their mean size (0.16 eV without RPBE)", "signs": "too near zero to tell"}, "mean_of_all_copies_eV": {"rev-vdW-DF2": -0.48, "r²SCAN+rVV10": -0.64, "optB88-vdW": -0.51, "RPBE": 0.01}, "in_rev-vdW-DF2": {"copies_by_their_bonds": {"O to 2 Ir": 4}, "bonds_to_the_slab_Å": {"O–Ir": "2.09 to 2.14"}, "to_the_nearest_other_copy_Å": "2.62 to 6.14", "mean_bader_charge_e": -0.41, "work_function_eV": 5.22, "largest_move_of_a_slab_atom_Å": 0.11, "the_last_copy's_wavenumbers_cm-1": "285 328 425 910 957 3253", "structure_Å": "O 9.55 0.07 1.57; H 9.55 1.00 1.93; O 4.09 8.18 1.61; H 4.09 9.08 2.00; O 9.55 5.35 1.62; H 9.55 6.18 2.13; O 9.55 2.72 1.57; H 9.55 3.62 1.99"}}, {"copies": 6, "per_nm²": 5.0, "each_further_copy_eV": {"rev-vdW-DF2": -0.61, "r²SCAN+rVV10": -0.77, "optB88-vdW": -0.64, "RPBE": -0.07, "range": "0.70 eV, 134% of their mean size (0.16 eV without RPBE)", "signs": "agree"}, "mean_of_all_copies_eV": {"rev-vdW-DF2": -0.52, "r²SCAN+rVV10": -0.68, "optB88-vdW": -0.55, "RPBE": -0.02}, "in_rev-vdW-DF2": {"copies_by_their_bonds": {"O to 2 Ir": 6}, "bonds_to_the_slab_Å": {"O–Ir": "2.08 to 2.12"}, "to_the_nearest_other_copy_Å": "2.63 to 2.74", "mean_bader_charge_e": -0.42, "work_function_eV": 4.91, "largest_move_of_a_slab_atom_Å": 0.1, "the_last_copy's_wavenumbers_cm-1": "244 320 415 874 910 3381", "structure_Å": "O 9.55 -0.01 1.59; H 9.55 0.88 2.01; O 4.09 8.12 1.63; H 4.09 8.98 2.10; O 9.55 5.44 1.60; H 9.55 6.34 2.02; O 9.55 8.18 1.60; H 9.55 9.09 2.00; O 4.09 5.49 1.59; H 4.09 6.42 1.95; O 9.55 2.71 1.59; H 9.55 3.60 2.02"}}, {"copies": 8, "per_nm²": 6.7, "each_further_copy_eV": {"rev-vdW-DF2": -0.58, "r²SCAN+rVV10": -0.73, "optB88-vdW": -0.61, "RPBE": -0.05, "range": "0.68 eV, 138% of their mean size (0.15 eV without RPBE)", "signs": "agree"}, "mean_of_all_copies_eV": {"rev-vdW-DF2": -0.54, "r²SCAN+rVV10": -0.69, "optB88-vdW": -0.57, "RPBE": -0.03}, "in_rev-vdW-DF2": {"copies_by_their_bonds": {"O to 2 Ir": 8}, "bonds_to_the_slab_Å": {"O–Ir": "2.11 to 2.12"}, "to_the_nearest_other_copy_Å": "2.73", "mean_bader_charge_e": -0.42, "work_function_eV": 4.62, "largest_move_of_a_slab_atom_Å": 0.07, "the_last_copy's_wavenumbers_cm-1": "241 327 420 905 916 3357", "structure_Å": "O 9.55 -0.01 1.61; H 9.55 0.89 2.02; O 4.09 8.17 1.61; H 4.09 9.07 2.02; O 9.55 5.44 1.61; H 9.55 6.34 2.02; O 4.09 2.71 1.61; H 4.09 3.62 2.02; O 9.55 8.17 1.61; H 9.55 9.07 2.02; O 4.09 5.44 1.61; H 4.09 6.34 2.02; O 9.55 2.71 1.61; H 9.55 3.62 2.02; O 4.09 -0.01 1.61; H 4.09 0.89 2.02"}}, {"copies": 10, "per_nm²": 8.4, "each_further_copy_eV": {"rev-vdW-DF2": 0.27, "r²SCAN+rVV10": 0.14, "optB88-vdW": 0.24, "RPBE": 0.78, "range": "0.64 eV, 179% of their mean size (0.13 eV without RPBE)", "signs": "agree"}, "mean_of_all_copies_eV": {"rev-vdW-DF2": -0.38, "r²SCAN+rVV10": -0.53, "optB88-vdW": -0.41, "RPBE": 0.13}, "in_rev-vdW-DF2": {"copies_by_their_bonds": {"O to 2 Ir": 10}, "bonds_to_the_slab_Å": {"O–Ir": "2.09 to 2.14"}, "to_the_nearest_other_copy_Å": "2.71 to 2.83", "mean_bader_charge_e": -0.42, "work_function_eV": 4.54, "largest_move_of_a_slab_atom_Å": 0.1, "the_last_copy's_wavenumbers_cm-1": "158 347 398 749 820 3491", "structure_Å": "O 9.53 -0.01 1.61; H 9.52 0.90 2.01; O 4.24 8.17 1.66; H 4.23 9.08 2.05; O 9.41 5.43 1.66; H 9.44 6.33 2.07; O 4.12 2.70 1.61; H 4.15 3.60 2.02; O 9.41 8.17 1.66; H 9.42 9.08 2.05; O 4.23 5.43 1.66; H 4.20 6.33 2.07; O 9.53 2.70 1.61; H 9.50 3.60 2.02; O 4.11 -0.01 1.61; H 4.12 0.90 2.01; O 1.36 5.43 1.67; H 1.36 4.50 1.98; O 1.36 8.25 1.67; H 1.36 9.19 1.96"}}, {"copies": 12, "per_nm²": 10.1, "each_further_copy_eV": {"rev-vdW-DF2": 0.09, "r²SCAN+rVV10": -0.05, "optB88-vdW": 0.06, "RPBE": 0.64, "range": "0.69 eV, 329% of their mean size (0.14 eV without RPBE)", "signs": "differ"}, "mean_of_all_copies_eV": {"rev-vdW-DF2": -0.3, "r²SCAN+rVV10": -0.45, "optB88-vdW": -0.33, "RPBE": 0.22}, "in_rev-vdW-DF2": {"copies_by_their_bonds": {"O to 2 Ir": 12}, "bonds_to_the_slab_Å": {"O–Ir": "2.09 to 2.16"}, "to_the_nearest_other_copy_Å": "2.63 to 2.85", "mean_bader_charge_e": -0.42, "work_function_eV": 4.42, "largest_move_of_a_slab_atom_Å": 0.1, "the_last_copy's_wavenumbers_cm-1": "276 348 398 938 945 3258", "structure_Å": "O 1.51 -0.04 1.67; H 1.50 0.87 2.06; O 1.51 5.44 1.66; H 1.51 6.35 2.05; O 1.52 2.70 1.67; H 1.53 3.61 2.06; O 9.55 0.07 1.64; H 9.55 1.01 1.96; O 9.55 5.36 1.69; H 9.55 6.22 2.15; O 6.66 2.70 1.67; H 6.66 3.61 2.06; O 1.25 8.16 1.65; H 1.27 9.06 2.05; O 4.09 8.24 1.69; H 4.09 9.18 1.98; O 6.67 5.44 1.66; H 6.68 6.35 2.05; O 6.68 -0.04 1.67; H 6.68 0.87 2.06; O 6.94 8.16 1.65; H 6.91 9.06 2.05; O 9.55 2.72 1.62; H 9.55 3.63 2.02"}}, {"copies": 14, "per_nm²": 11.8, "each_further_copy_eV": {"rev-vdW-DF2": -0.04, "r²SCAN+rVV10": 0.1, "optB88-vdW": -0.12, "RPBE": 0.22, "range": "0.34 eV, 283% of their mean size (0.22 eV without RPBE)", "signs": "differ"}, "mean_of_all_copies_eV": {"rev-vdW-DF2": -0.26, "r²SCAN+rVV10": -0.37, "optB88-vdW": -0.3, "RPBE": 0.22}, "in_rev-vdW-DF2": {"copies_by_their_bonds": {"O to 1 Ir": 8, "O to 2 Ir": 6}, "bonds_to_the_slab_Å": {"O–Ir": "1.97 to 2.12"}, "to_the_nearest_other_copy_Å": "2.64 to 2.90", "mean_bader_charge_e": -0.39, "work_function_eV": 5.3, "largest_move_of_a_slab_atom_Å": 0.13, "the_last_copy_is_bonded": "O to 2 Ir", "the_last_copy's_wavenumbers_cm-1": "227 337 468 875 986 3177", "structure_Å": "O 10.92 2.75 2.01; H 10.54 1.91 2.35; O 5.58 5.50 2.01; H 5.50 4.57 2.34; O 5.62 2.68 2.03; H 5.04 1.96 2.36; O 11.08 8.14 2.03; H 10.50 7.42 2.36; O 5.47 8.21 2.01; H 5.08 7.37 2.35; O 11.03 10.96 2.01; H 10.96 10.03 2.34; O 5.49 10.86 2.00; H 5.18 9.96 2.30; O 8.15 6.66 1.62; H 7.25 6.56 2.02; O 8.13 1.54 1.61; H 7.21 1.66 2.00; O 8.18 9.56 1.64; H 7.29 9.58 2.07; O 10.95 5.40 2.00; H 10.64 4.50 2.30; O 2.70 1.20 1.62; H 1.79 1.11 2.02; O 2.72 4.10 1.64; H 1.83 4.13 2.07; O 2.67 7.00 1.61; H 1.76 7.12 2.00"}}, {"copies": 16, "per_nm²": 13.4, "each_further_copy_eV": {"rev-vdW-DF2": 0.35, "r²SCAN+rVV10": 0.16, "optB88-vdW": 0.32, "RPBE": 0.99, "range": "0.83 eV, 182% of their mean size (0.19 eV without RPBE)", "signs": "agree"}, "mean_of_all_copies_eV": {"rev-vdW-DF2": -0.18, "r²SCAN+rVV10": -0.3, "optB88-vdW": -0.22, "RPBE": 0.32}, "in_rev-vdW-DF2": {"copies_by_their_bonds": {"O to 1 Ir": 8, "O to 2 Ir": 8}, "bonds_to_the_slab_Å": {"O–Ir": "1.99 to 2.08"}, "to_the_nearest_other_copy_Å": "2.73", "mean_bader_charge_e": -0.39, "work_function_eV": 5.18, "largest_move_of_a_slab_atom_Å": 0.09, "the_last_copy_is_bonded": "O to 2 Ir", "the_last_copy's_wavenumbers_cm-1": "196 394 453 816 948 3323", "structure_Å": "O 11.01 2.65 2.01; H 10.55 1.83 2.32; O 5.55 5.38 2.01; H 5.10 4.56 2.32; O 5.55 2.66 2.01; H 5.10 1.84 2.33; O 11.01 8.11 2.01; H 10.55 7.29 2.32; O 5.55 8.11 2.01; H 5.10 7.29 2.33; O 11.01 10.84 2.01; H 10.55 10.02 2.32; O 8.16 4.12 1.65; H 7.25 4.18 2.04; O 2.70 9.58 1.65; H 1.78 9.64 2.03; O 5.55 10.84 2.01; H 5.10 10.02 2.32; O 8.16 6.85 1.65; H 7.24 6.91 2.04; O 8.16 1.39 1.65; H 7.24 1.45 2.03; O 8.16 9.58 1.65; H 7.25 9.64 2.04; O 11.01 5.38 2.01; H 10.55 4.56 2.32; O 2.70 1.39 1.65; H 1.79 1.46 2.03; O 2.70 4.12 1.65; H 1.78 4.19 2.03; O 2.70 6.85 1.65; H 1.79 6.92 2.03"}}, {"copies": 17, "per_nm²": 14.3, "each_further_copy_eV": {"rev-vdW-DF2": 1.87, "r²SCAN+rVV10": 1.86, "optB88-vdW": 1.88, "RPBE": 2.7, "range": "0.84 eV, 40% of their mean size (0.02 eV without RPBE)", "signs": "agree"}, "mean_of_all_copies_eV": {"rev-vdW-DF2": -0.06, "r²SCAN+rVV10": -0.18, "optB88-vdW": -0.1, "RPBE": 0.46}, "in_rev-vdW-DF2": {"copies_by_their_bonds": {"O to 1 Ir": 9, "O to 2 Ir": 8}, "bonds_to_the_slab_Å": {"O–Ir": "1.97 to 2.11"}, "to_the_nearest_other_copy_Å": "2.31 to 2.75", "mean_bader_charge_e": -0.39, "work_function_eV": 5.24, "largest_move_of_a_slab_atom_Å": 0.25, "the_last_copy_is_bonded": "O to 1 Ir", "the_last_copy's_wavenumbers_cm-1": "242 264 500 702 1022 3325", "structure_Å": "O 11.08 10.72 1.97; H 10.12 10.66 2.28; O 9.62 2.97 1.62; H 9.73 3.91 1.94; O 8.43 -0.19 1.98; H 8.13 0.72 2.30; O 4.05 2.35 1.59; H 3.80 1.42 1.91; O 1.30 8.26 1.64; H 1.11 9.19 2.00; O 7.32 2.08 2.07; H 7.42 2.88 2.63; O -0.07 5.47 1.98; H 0.86 5.66 2.29; O 4.06 8.45 1.63; H 4.00 9.38 1.98; O 2.57 5.34 2.01; H 3.45 5.64 2.37; O 9.55 8.03 1.63; H 9.53 7.10 1.98; O 5.59 -0.11 1.96; H 6.08 0.71 2.26; O 5.80 4.04 1.47; H 5.03 3.96 2.10; O 8.16 5.57 2.01; H 7.27 5.87 2.32; O 6.83 8.38 1.61; H 6.82 9.32 1.96; O 5.17 6.16 2.16; H 4.89 7.10 2.26; O 1.41 2.74 1.65; H 1.51 3.64 2.06; O 2.85 10.98 1.98; H 1.93 11.16 2.31"}}, {"copies": 18, "per_nm²": 15.1, "each_further_copy_eV": {"rev-vdW-DF2": 1.91, "r²SCAN+rVV10": 1.77, "optB88-vdW": 1.95, "RPBE": 2.8, "range": "1.03 eV, 49% of their mean size (0.18 eV without RPBE)", "signs": "agree"}, "mean_of_all_copies_eV": {"rev-vdW-DF2": 0.05, "r²SCAN+rVV10": -0.07, "optB88-vdW": 0.02, "RPBE": 0.59}, "in_rev-vdW-DF2": {"copies_by_their_bonds": {"O to 2 Ir": 9, "O to 1 Ir": 9}, "bonds_to_the_slab_Å": {"O–Ir": "1.95 to 2.12"}, "to_the_nearest_other_copy_Å": "2.24 to 2.72", "mean_bader_charge_e": -0.39, "work_function_eV": 5.29, "largest_move_of_a_slab_atom_Å": 0.28, "the_last_copy_is_bonded": "O to 1 Ir", "the_last_copy's_wavenumbers_cm-1": "193 255 536 668 1071 3174", "structure_Å": "O 10.75 9.62 1.49; H 9.82 9.83 1.90; O 2.84 -0.03 1.98; H 1.89 0.22 2.27; O 9.38 7.68 1.66; H 9.16 6.73 1.94; O 5.53 6.20 2.14; H 5.75 7.15 2.27; O 11.27 0.79 2.11; H 11.51 1.74 2.20; O 1.37 3.06 1.59; H 1.16 4.01 1.91; O 5.67 4.02 1.48; H 4.84 3.98 2.03; O 5.62 -0.09 1.96; H 6.16 0.70 2.22; O 4.02 2.28 1.60; H 3.79 1.33 1.91; O 6.78 8.45 1.62; H 6.72 9.40 1.94; O 8.44 -0.34 1.97; H 8.40 0.56 2.38; O 8.26 5.40 2.02; H 7.34 5.59 2.33; O 9.57 2.98 1.56; H 9.50 3.90 1.92; O 7.31 2.04 2.05; H 7.18 2.88 2.54; O 1.42 7.76 1.64; H 1.31 8.58 2.19; O 0.19 5.29 1.97; H 0.82 5.99 2.26; O 4.06 8.42 1.64; H 3.98 9.36 1.97; O 2.93 5.42 1.97; H 3.75 5.91 2.26"}}], "denser_layers": "With 19 copies PET-MAD's relaxations left no such layer: two copies came within bonding distance (32 starts). DFT didn't try that count. So the last row is where the search ended, and a real layer may saturate before or after it.", "unevenness": "In rev-vdW-DF2 these counts lie above patches of a thinner and a denser layer: 4 (0.22 eV a cell), 10 (0.33 eV a cell), 12 (0.30 eV a cell). Either the copies gather into islands, or the cell or the search missed a lower arrangement.", "lower_structures": ["In rev-vdW-DF2, with 18 in the cell, a start in which two copies came within bonding distance ended 0.67 eV a cell lower, so that layer is at best metastable."], "whether_the_methods_agree_on_further_copies": {"margin_eV": 0.05, "on_each_member's_sign": {"agree": 5, "disagree": 2, "too_close_to_tell": 3}, "on_each_pair's_order": {"agree": 39, "disagree": 2, "too_close_to_tell": 4}}, "run_times": ["a search for a fragment's layers with the learned potential PET-MAD (124 atoms): 4,710 s on 16 vCPUs (AMD EPYC).", "anneals by molecular dynamics, and relaxations with a learned potential, and not DFT, 10 runs (82 to 116 atoms): 91 to 143 s each on one shared H100.", "relaxations with a learned potential, and not DFT, 10 runs (82 to 116 atoms): 1 to 2 s each on one shared H100.", "rev-vdW-DF2 relaxation of a slab in our DFT code, 38 runs (80 to 116 atoms): 53 to 350 s each on 16 vCPUs (AMD EPYC, Intel Xeon).", "rev-vdW-DF2 single point on a slab in our DFT code, with a search for lower electronic states, 12 runs (80 to 116 atoms): 42 to 1,415 s each on 16 vCPUs (AMD EPYC, Intel Xeon).", "r²SCAN+rVV10 single point on a slab in our DFT code, with a search for lower electronic states, 11 runs (80 to 116 atoms): 159 to 560 s each on 16 vCPUs (AMD EPYC, Intel Xeon).", "optB88-vdW single point on a slab in our DFT code, with a search for lower electronic states, 11 runs (80 to 116 atoms): 53 to 187 s each on 16 vCPUs (AMD EPYC, Intel Xeon).", "RPBE single point on a slab in our DFT code, with a search for lower electronic states, 11 runs (80 to 116 atoms): 40 to 155 s each on 16 vCPUs (AMD EPYC, Intel Xeon).", "rev-vdW-DF2 force constants of an adsorbate by finite differences in our DFT code, 10 runs (82 to 116 atoms): 224 to 628 s each on 16 vCPUs (AMD EPYC, Intel Xeon)."]}